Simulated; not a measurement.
{"formula": "CaZnGe2O6", "space_group": "C2/c", "property": "effective masses", "method": {"name": "r²SCAN without spin–orbit coupling or phonons, as the bare bands' conductivity masses, averaged over each edge's carriers at 300 K", "program": "The DFT code and BoltzTraP2 26.3.1", "known_error": "We have no test on bands as narrow as its holes', whose masses depend strongly on the functional, and whose real carriers often hop as small polarons, while in our tests the electrons' masses of 12 semiconductors were 8% off HSE06's."}, "notes": ["A carrier's mass is the harmonic mean over directions.", "The distance to the next band is the least at one k-point, among the states within 0.1 eV of the edge.", "Coordinates of k are in the reciprocal axes of the conventional cell.", "The remaining notes are on the crystal's structure and ground state.", "A crystal with this formula and space group has been made, but this one began from another, predicted structure, and needn't have the same arrangement of atoms.", "The gap in r²SCAN is typically 20 to 30% too narrow, by our tests."], "caution": "Some of these results are doubtful; see the notes after them.", "values": {"electron_mass_mₑ": 0.39, "electron_masses_by_direction_mₑ": {"at 9° from the normal to the ab plane": 0.35, "across that direction": 0.42}, "electron_density_of_states_mass_mₑ": 0.39, "effective_density_of_conduction_states_at_300_K_per_cm3": 6.1e+18, "conduction_bottom_at": "Γ", "distance_to_the_next_conduction_band_eV": 2.19, "hole_mass_mₑ": 5.3, "hole_masses_by_direction_mₑ": {"along [10−1]": 2.2, "along b": 15, "at 23° from the normal to the ab plane": 21}, "hole_density_of_states_mass_mₑ": 14, "effective_density_of_valence_states_at_300_K_per_cm3": 1.3e+21, "valence_top_at": "near k = (0, 0.75, 0)", "distance_to_the_next_valence_band_eV": 0.0}, "structure": {"cell": {"a": 10.105, "b": 9.946, "c": 5.667, "beta": 110.44}, "sites": [["Ca", "4e", 0, 0.1075, 0.25], ["Zn", "4e", 0, 0.7719, 0.25], ["Ge", "8f", 0.1907, 0.4185, 0.2034], ["O", "8f", 0.1127, 0.2657, 0.0893], ["O", "8f", 0.1245, 0.0842, 0.6749], ["O", "8f", 0.1369, 0.459, 0.4619]], "relaxed_in": "r²SCAN", "starting_structure": "a calculated one from the Alexandria database"}, "ground_state": {"method": "r²SCAN", "program": "dft", "energy_above_hull_meV_per_atom": 35, "magnetic_order": "none"}, "notes_on_the_results": {"notes": ["HSE06 puts the valence top at Γ, so the holes' masses may differ from these.", "The remaining notes are on the crystal's structure and ground state.", "Another structure of this formula, a measured one (COD 2014615) in space group C2/c too but with its atoms arranged differently, lies 25 meV per atom below the crystal."]}, "run_times": {"this_property": ["r²SCAN single point with band energies, 5 runs (20 atoms, 36 k-points): from 11 s (bands at 66 k-points) to 20 s (bands at 320 k-points) on 16 vCPUs (AMD EPYC), summing to 84 s.", "r²SCAN single point with band energies (20 atoms, 36 k-points, bands at 1 k-point): 10 s on 4 vCPUs (AMD EPYC).", "BoltzTraP2, band interpolation and Boltzmann transport (20 atoms, 9 bands, 585 irreducible k-points): 11 s on 4 vCPUs (AMD EPYC).", "Together these used 24 vCPU-minutes."]}}